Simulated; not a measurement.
{"formula": "V3S4", "space_group": "P6_3/m", "property": "lattice thermal conductivity", "of": {"temperature_K": 300}, "method": {"name": "the phonons' Boltzmann equation with three-phonon, four-phonon and isotope scattering but none by electrons or spins, and wave-like tunnelling between branches, on forces from r²SCAN", "program": "The DFT code, phono3py 4.13 and FourPhonon 1.3, with our own scripts for the force constants", "known_error": "In our test on six metals, against the lattice's part in published calculations that have the electrons' scattering, three came within 15% and three were about 2 to 4 times too high, and four carbides and nitrides that we checked for their high values were 4 to 9 times too high."}, "notes": ["The conductivity is a mean over directions, for the perfect lattice as it is at 0 K, whether or not that survives to this temperature.", "The force constants were fitted to the forces in 46 randomly displaced supercells, without the long-range forces of Born charges, which need a gap.", "In r²SCAN the crystal has no gap, or one of under 0.1 eV. Heat that electrons carry, which is most of a good metal's, is left out, and so is their scattering of phonons. In our test, InAs, InSb and black phosphorus, whose calculated gaps are under 0.1 eV, came within 13% of their measured conductivities. Cu, TiC and θ-TaN came within 15% of the lattice's part in published calculations that have that scattering, but W was 4 times as high. Al was about 2 to 3.5 times as high as published even without it. TiN, HfN, TaC and NbC, which were checked for their high values, were 4 to 9 times as high as published lattice parts.", "The strongest bonds set the cubic forces' share, which says little of a loosely held atom.", "The carriers' medians are weighted by the heat that each mode carries, and that of the free path needn't be the product of the other two. These medians follow whichever modes still carry the heat, so more scattering can raise them.", "The carriers' speed along a direction is only its part that way, and the figures that name no direction are of the mean.", "Branches are counted from the lowest at each wavevector.", "The phonons' mesh has 833 wavevectors, and a listed mode's share of the heat is that of all its equivalent wavevectors together. The modes nearest Γ also stand for the longer waves that the mesh misses, so their shares, and those of the lowest frequencies, depend on the mesh.", "Tunnelling between branches is in the conductivity, and is left out of the shares of the heat and of the medians.", "The grains' walls are taken to scatter every phonon. The values by axis within one grain have the bulk crystal's tunnelling.", "An element's sites are numbered in the order in which the structure lists them.", "The heat capacity and the diffusivity too are the vibrations' alone.", "The supercells' electrons are smeared by 0.2 eV, which weakens any anomaly that comes from the Fermi surface.", "Wavevectors q are in the reciprocal axes of the conventional cell.", "The remaining notes are on the crystal's structure and ground state.", "A real form can lie above another if it is made at high pressure or temperature. DFT can also misrank two forms, as r²SCAN puts rutile above anatase, and hcp Co above bcc.", "r²SCAN can give a metal moments that are too large, or that the real one lacks, and can choose the wrong order.", "r²SCAN's large moments on V made several metals' volumes over 5% too large in our tests."], "caution": "Some of these results are doubtful; see the notes after them.", "structure": {"cell": {"a": 9.297, "c": 3.442}, "sites": [["V", "6h", 0.4857, 0.1306, 0.25], ["S", "2c", "1/3", "2/3", 0.25], ["S", "6h", 0.3551, 0.3091, 0.25]], "relaxed_in": "r²SCAN", "starting_structure": "a measured one from the Crystallography Open Database"}, "values": {"conductivity_W_per_m_K": 5.4, "conductivity_by_axis_W_per_m_K": {"a": 3.7, "b": 3.7, "c": 8.8}, "isotopically_pure_conductivity_W_per_m_K": 5.4, "conductivity_in_100_nm_grains_W_per_m_K": 3.7, "conductivity_by_axis_within_one_100_nm_grain_W_per_m_K": {"a": 2.5, "b": 2.5, "c": 6.2}, "frequency_below_which_heat_is_carried_in_100_nm_grains_cm-1": {"50%": 82, "90%": 136}, "percent_of_heat_by_the_lowest_three_branches_in_100_nm_grains": 73, "lattice_thermal_diffusivity_mm2_per_s": 2.7, "isochoric_heat_capacity_MJ_per_m3_K": 1.98, "heat_carriers": {"median_free_path_nm": 39, "median_speed_km_per_s": 3.0, "median_lifetime_ps": 14, "percent_of_heat_capacity_that_carries_half_the_heat": 1.3}, "heat_carriers_along_the_best_direction": {"median_speed_km_per_s": 2.5, "median_lifetime_ps": 13, "percent_of_heat_capacity_that_carries_half_the_heat": 1.1}, "heat_carriers_along_the_worst_direction": {"median_speed_km_per_s": 2.3, "median_lifetime_ps": 15, "percent_of_heat_capacity_that_carries_half_the_heat": 0.44}, "frequency_below_which_heat_is_carried_cm-1": {"50%": 72, "90%": 124}, "percent_of_heat_by_frequency_cm-1": {"0 to 40": 19, "40 to 60": 17, "60 to 80": 23, "80 to 100": 17, "100 to 120": 12, "120 to 140": 6, "140 to 160": 2, "over 160": 5}, "percent_of_heat_by_branch": {"1": 26, "2": 24, "3": 30, "4": 7, "5": 4, "6": 2, "7 to 42": 7}, "modes_that_carry_the_most_heat": [{"branch": 3, "at": "q = (1/7, 0, 0)", "equivalent_wavevectors": 6, "frequency_cm-1": 32, "speed_km_per_s": 5.3, "lifetime_ps": 39, "percent_of_heat": 4.3}, {"branch": 3, "at": "q = (1/7, 0, 1/17)", "equivalent_wavevectors": 12, "frequency_cm-1": 49, "speed_km_per_s": 5.7, "lifetime_ps": 15, "percent_of_heat": 3.3}, {"branch": 1, "at": "q = (1/7, 0, 1/17)", "equivalent_wavevectors": 12, "frequency_cm-1": 27, "speed_km_per_s": 3.2, "lifetime_ps": 40, "percent_of_heat": 2.9}, {"branch": 3, "at": "q = (1/7, 0, 2/17)", "equivalent_wavevectors": 12, "frequency_cm-1": 75, "speed_km_per_s": 5.3, "lifetime_ps": 16, "percent_of_heat": 2.5}, {"branch": 3, "at": "q = (0, 0, 1/17)", "equivalent_wavevectors": 2, "frequency_cm-1": 32, "speed_km_per_s": 5.6, "lifetime_ps": 55, "percent_of_heat": 2.4}, {"branch": 3, "at": "q = (1/7, 1/7, 1/17)", "equivalent_wavevectors": 12, "frequency_cm-1": 66, "speed_km_per_s": 5.0, "lifetime_ps": 16, "percent_of_heat": 2.2}, {"branch": 2, "at": "q = (1/7, 0, 1/17)", "equivalent_wavevectors": 12, "frequency_cm-1": 29, "speed_km_per_s": 3.6, "lifetime_ps": 22, "percent_of_heat": 2.1}, {"branch": 3, "at": "q = (2/7, 0, 1/17)", "equivalent_wavevectors": 12, "frequency_cm-1": 72, "speed_km_per_s": 4.6, "lifetime_ps": 16, "percent_of_heat": 1.8}], "heat_capacity_weighted_anharmonic_linewidth_percent_of_frequency": 1.2, "cubic_forces_at_classical_thermal_displacements_percent_of_harmonic": 17, "four_phonon_percent_of_heat_carrying_phonons_scattering": 9, "tunnelling_percent_of_conductivity": 3}, "ground_state": {"method": "r²SCAN", "program": "dft", "energy_above_hull_meV_per_atom": 47, "magnetic_order": "antiferromagnetic"}, "notes_on_the_results": {"notes": ["The forces are those of the antiferromagnetic state that was calculated, at 0 K. Its spins then have less symmetry than the crystal, so the fit averages the force constants over their domains, and misses the harmonic forces by 7.5%. Heat that the spins carry is left out, and so is their scattering of phonons. That scattering would lower the lattice's part, above all where the spins are disordered.", "The conductivity would be 10% higher without four-phonon scattering, and 1% higher in the relaxation-time approximation.", "Our own correction for the longest sound waves, which phono3py's mesh samples poorly, gives 9% of the conductivity.", "Tunnelling isn't calculated again for the mean values without four-phonon scattering, with one isotope of each element and in grains, but is held at 0.19 W/(m K).", "By the fitted force constants, the lowest optical mode at Γ is 101 cm⁻¹, moving the atoms mostly perpendicular to c, with 57% of its kinetic energy on V and 43% on S (43% on S2); and the lowest mode of the waves that double the cell, at M, is 43 cm⁻¹, moving the atoms mostly perpendicular to c, with 54% of its kinetic energy on V and 46% on S (35% on S2 and 11% on S1).", "A separate calculation of its harmonic spectrum, by frozen waves, found no imaginary mode at its own wavevectors.", "The remaining notes are on the crystal's structure and ground state.", "Its volume ends 8% larger than in the measured structure from which it began, which is beyond the usual error.", "The crystal lies 47 meV per atom above another structure of this formula, a measured one (COD 1537894) in space group C2/m.", "A non-collinear magnetic order, of which none was calculated, is likely to be lower.", "In its magnetic order, a distortion strains the crystal by up to 0.8% and shifts atoms by up to 0.04 Å, which is averaged out in the structure that is given.", "The ground state's bands, in r²SCAN, touch or overlap only slightly, and that functional can close a real gap."]}, "run_times": {"this_property": ["Drawing of randomly displaced supercells: 3 s on 4 vCPUs (AMD EPYC).", "r²SCAN single point, 48 runs (spin-polarised): from 2.3 min (84 atoms, 18 k-points) to 9.5 min (140 atoms, 12 k-points) on 16 vCPUs (AMD EPYC), summing to 3.9 h.", "r²SCAN single point, 2 runs (140 atoms, 32 k-points, spin-polarised): 5.6 to 7.2 min each on 32 vCPUs (AMD EPYC).", "phono3py and FourPhonon, phonon Boltzmann transport with three-phonon scattering and randomly sampled four-phonon processes, after a fit of force constants to given forces (14 atoms, 833 three-phonon q-points): 5.0 min on 16 vCPUs (AMD EPYC).", "Together these used 70 vCPU-hours."]}}